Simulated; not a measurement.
{"formula": "MgTi2O5", "space_group": "Cmcm", "property": "the gap and the moments in a hybrid functional", "method": {"name": "a hybrid functional, starting from the crystal as relaxed in r²SCAN", "program": "dft", "settings": {"hybrid": "B3LYP"}, "run_in": "B3LYP", "as_run": ["The DFT code calculated the crystal as relaxed in r²SCAN, with no atom moved, in B3LYP, which has 20% exact exchange at every range, with parameters fitted to molecules."], "in_general": "Bands and any moments are made self-consistent in the hybrid from the ground state's magnetic order, with atoms held and without spin–orbit coupling. The less a crystal screens, the more exact exchange it needs. In our tests against 125 nonmagnetic solids' measured gaps, HSE06 was mostly nearer where PBE0 gave under 5 eV, which averaged 0.5 too wide. PBE0 was nearer above. Beyond 6.5 eV both fell short. The DFT code gives the levels and the moments, and our own scripts find the band edges among them.", "caveats": ["Real samples have Mg and Ti partly exchanged. This is the fully ordered structure."]}, "notes": ["The DFT code calculated the crystal as relaxed in r²SCAN, with no atom moved, in B3LYP, which has 20% exact exchange at every range, with parameters fitted to molecules."], "values": {"band_gap_by_B3LYP_in_eV": 4.73}, "structure": {"cell": {"a": 3.728, "b": 9.724, "c": 10.015}, "sites": [["Mg", "4c", 0, 0.196, 0.25], ["Ti", "8f", 0, 0.1328, 0.5672], ["O", "4c", 0, 0.7833, 0.25], ["O", "8f", 0, 0.0465, 0.113], ["O", "8f", 0, 0.3137, 0.0623]], "relaxed_in": "r²SCAN", "starting_structure": "a calculated one from the Materials Project"}, "notes_on_the_results": {"notes": ["Band gap (B3LYP): 4.73 eV, indirect, from Γ to the zone-boundary point k = (0, 1, 0). The least direct gap is 4.78 eV, at Γ. r²SCAN's own gap is 3.26 eV, and its least direct gap is 3.31 eV. Here k is in the reciprocal axes of the conventional cell."]}, "run_times": {"this_calculation": ["B3LYP single point with band energies (16 atoms, 30 k-points, bands at 5 k-points): 35 s on 16 vCPUs (AMD EPYC)."]}}